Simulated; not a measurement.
{"formula": "Li2BaBe4O6", "space_group": "P4/ncc", "property": "phonon spectrum", "method": {"name": "harmonic phonons by finite displacements in r²SCAN", "program": "The DFT code for the forces and phonopy 4.13 for the interpolation, with our own scripts for the force constants and sums", "known_error": "In our tests of r²SCAN on insulators without moments, the highest optical frequency at Γ, without any longitudinal shift, was typically 1.3% from the measured one (91 crystals) and the entropy at 298 K 1.2% (62), with nine in ten within about 6 and 4%, but one soft polar mode was 30% too low."}, "notes": ["The force constants are from frozen waves at 6 distinct wavevectors, on a superlattice that is at least 14 Å across.", "The LO–TO splitting is from Born charges and ε∞ found by perturbation theory with r²SCAN.", "The optical frequencies at Γ are without the shift of the longitudinal modes.", "The sums over the modes are given whether or not the crystal survives to each temperature, and leave out anharmonicity and thermal expansion.", "An instability between the calculated wavevectors could be missed, as could a weak one to a uniform strain.", "The Debye temperature is that of a Debye spectrum with the same mean frequency, and can lie far from the usual one, which rests on the sound waves.", "The dispersion's lines are in the reciprocal axes of the conventional cell, and run from Γ up to the wave that doubles the primitive cell. A point with * is interpolated, which is least sure for the lowest branches, and can make a real mode imaginary. At ζ = 0 the longitudinal modes have their shift for that direction. Only the lowest and the highest modes are listed, and … stands for the rest.", "The remaining notes are on the crystal's structure and ground state.", "The gap in r²SCAN is typically 20 to 30% too narrow, by our tests."], "structure": {"origin_choice": 2, "cell": {"a": 7.265, "c": 8.869}, "sites": [["Li", "8f", 0.1351, 0.8649, 0.25], ["Ba", "4c", 0.25, 0.25, 0.1739], ["Be", "16g", 0.0336, 0.6205, 0.0773], ["O", "8f", 0.5972, 0.4028, 0.25], ["O", "16g", 0.0057, 0.6595, 0.546]], "relaxed_in": "r²SCAN", "starting_structure": "a calculated one from the Open Quantum Materials Database"}, "values": {"has_imaginary_modes": false, "highest_frequency_cm-1": 999, "optical_frequencies_at_gamma_cm-1": [84, 84, 90, 90, 93, 97, 97, 99, 106, 128, 140, 140, 179, 179, 190, 190, 198, 198, 210, 211, 228, 228, 235, 243, 243, 247, 247, 268, 268, 276, 291, 307, 321, 322, 322, 331, 332, 334, 334, 338, 341, 341, 346, 346, 354, 356, 356, 365, 365, 366, 375, 377, 377, 386, 387, 389, 390, 408, 417, 423, 423, 423, 434, 434, 435, 441, 441, 460, 463, 463, 471, 472, 481, 484, 485, 485, 485, 487, 495, 496, 496, 498, 498, 503, 507, 522, 522, 523, 524, 525, 525, 533, 533, 545, 551, 551, 558, 558, 561, 587, 594, 610, 611, 616, 616, 625, 625, 627, 634, 645, 645, 651, 662, 671, 679, 679, 688, 688, 698, 711, 734, 745, 745, 754, 760, 763, 766, 766, 780, 784, 784, 787, 808, 812, 816, 816, 820, 822, 822, 844, 852, 852, 866, 888, 897, 897, 897, 904, 918, 921, 948, 948, 961], "highest_longitudinal_frequency_at_gamma_cm-1": 999, "frequencies_at_zone_boundary_cm-1": {"X": [70, 70, 81, 81, 95, 95, 96, 96, 103, 103, 113, 113, 160, 160, 163, 163, 196, 196, 199, 199, 215, 215, 217, 217, 239, 239, 243, 243, 249, 249, 264, 264, 294, 294, 294, 294, 306, 306, 311, 311, 331, 331, 331, 331, 342, 342, 349, 349, 359, 359, 368, 368, 371, 371, 375, 375, 387, 387, 397, 397, 414, 414, 419, 419, 423, 423, 432, 432, 453, 453, 458, 458, 472, 472, 477, 477, 480, 480, 480, 480, 489, 489, 496, 496, 505, 505, 508, 508, 522, 522, 524, 524, 530, 530, 541, 541, 554, 554, 556, 556, 567, 567, 578, 578, 588, 588, 609, 609, 621, 621, 637, 637, 651, 651, 674, 674, 677, 677, 702, 702, 713, 713, 734, 734, 751, 751, 766, 766, 767, 767, 784, 784, 792, 792, 797, 797, 816, 816, 828, 828, 838, 838, 841, 841, 855, 855, 892, 892, 902, 902, 923, 923, 941, 941, 960, 960], "Z": [70, 70, 70, 70, 90, 90, 90, 90, 90, 90, 107, 107, 156, 156, 156, 156, 173, 173, 173, 173, 202, 202, 215, 215, 227, 227, 243, 243, 258, 258, 282, 282, 282, 282, 310, 310, 319, 319, 327, 327, 327, 327, 342, 342, 342, 342, 350, 350, 359, 359, 359, 359, 377, 377, 393, 393, 393, 393, 399, 399, 404, 404, 428, 428, 431, 431, 438, 438, 451, 451, 451, 451, 472, 472, 475, 475, 481, 481, 493, 493, 495, 495, 495, 495, 495, 495, 503, 503, 520, 520, 520, 520, 532, 532, 549, 549, 549, 549, 565, 565, 569, 569, 569, 569, 576, 576, 613, 613, 624, 624, 647, 647, 647, 647, 659, 659, 687, 687, 687, 687, 692, 692, 723, 723, 750, 750, 752, 752, 752, 752, 762, 762, 803, 803, 803, 803, 829, 829, 829, 829, 833, 833, 848, 848, 864, 864, 890, 890, 915, 915, 929, 929, 929, 929, 985, 985], "A": [81, 81, 81, 81, 93, 93, 93, 93, 113, 113, 113, 113, 154, 154, 154, 154, 215, 215, 215, 215, 220, 220, 220, 220, 246, 246, 246, 246, 269, 269, 269, 269, 287, 287, 287, 287, 309, 309, 309, 309, 318, 318, 318, 318, 341, 341, 341, 341, 367, 367, 367, 367, 375, 375, 375, 375, 381, 381, 381, 381, 416, 416, 416, 416, 442, 442, 442, 442, 454, 454, 454, 454, 470, 470, 470, 470, 476, 476, 476, 476, 480, 480, 480, 480, 498, 498, 498, 498, 517, 517, 517, 517, 545, 545, 545, 545, 554, 554, 554, 554, 576, 576, 576, 576, 588, 588, 588, 588, 638, 638, 638, 638, 667, 667, 667, 667, 716, 716, 716, 716, 728, 728, 728, 728, 750, 750, 750, 750, 760, 760, 760, 760, 805, 805, 805, 805, 809, 809, 809, 809, 844, 844, 844, 844, 864, 864, 864, 864, 927, 927, 927, 927, 948, 948, 948, 948], "R": [83, 83, 83, 83, 89, 89, 89, 89, 106, 106, 106, 106, 170, 170, 170, 170, 179, 179, 179, 179, 208, 208, 208, 208, 248, 248, 248, 248, 272, 272, 272, 272, 291, 291, 291, 291, 318, 318, 318, 318, 327, 327, 327, 327, 338, 338, 338, 338, 353, 353, 353, 353, 381, 381, 381, 381, 397, 397, 397, 397, 414, 414, 414, 414, 435, 435, 435, 435, 456, 456, 456, 456, 473, 473, 473, 473, 478, 478, 478, 478, 488, 488, 488, 488, 503, 503, 503, 503, 520, 520, 520, 520, 530, 530, 530, 530, 565, 565, 565, 565, 571, 571, 571, 571, 598, 598, 598, 598, 629, 629, 629, 629, 663, 663, 663, 663, 691, 691, 691, 691, 726, 726, 726, 726, 752, 752, 752, 752, 769, 769, 769, 769, 793, 793, 793, 793, 830, 830, 830, 830, 837, 837, 837, 837, 869, 869, 869, 869, 922, 922, 922, 922, 952, 952, 952, 952], "M": [86, 86, 90, 90, 91, 91, 97, 97, 107, 107, 122, 122, 169, 169, 177, 177, 187, 187, 198, 198, 214, 214, 230, 230, 253, 253, 255, 255, 259, 259, 271, 271, 276, 276, 289, 289, 302, 302, 303, 303, 330, 330, 331, 331, 337, 337, 345, 345, 355, 355, 359, 359, 366, 366, 372, 372, 373, 373, 399, 399, 403, 403, 412, 412, 434, 434, 448, 448, 450, 450, 464, 464, 474, 474, 476, 476, 477, 477, 480, 480, 487, 487, 491, 491, 495, 495, 503, 503, 515, 515, 528, 528, 544, 544, 548, 548, 551, 551, 561, 561, 571, 571, 572, 572, 578, 578, 593, 593, 623, 623, 646, 646, 665, 665, 668, 668, 692, 692, 708, 708, 732, 732, 734, 734, 751, 751, 767, 767, 771, 771, 777, 777, 800, 800, 805, 805, 810, 810, 810, 810, 832, 832, 847, 847, 857, 857, 872, 872, 890, 890, 945, 945, 946, 946, 954, 954]}, "dispersion_cm-1": {"(ζ, 0, 0)": {"ζ = 0": [0, 0, 0, 84, 84, 90, 91, 93, 97, 97, 99, 106, 128, 140, 170, 179, 180, 190, 190, 198, "…", 918, 921, 935, 948, 948, 961], "ζ = 1/4*": [40, 51, 81, 85, 91, 92, 93, 95, 97, 98, 102, 105, 137, 144, 178, "…", 923, 936, 946, 954, 961], "ζ = 1/2": [70, 70, 81, 81, 95, 95, 96, 96, 103, 103, 113, 113, 160, 160, 163, 163, 196, 196, 199, 199, 215, 215, 217, 217, 239, 239, 243, 243, 249, 249, "…", 892, 892, 902, 902, 923, 923, 941, 941, 960, 960]}, "(ζ, ζ, 0)": {"ζ = 0": [0, 0, 0, 84, 84, 90, 91, 93, 97, 97, 99, 106, 128, 140, 170, 179, 180, 190, 190, 198, "…", 918, 921, 935, 948, 948, 961], "ζ = 1/4*": [65, 72, 88, 90, 90, 91, 97, 97, 100, 102, 103, 107, 147, 156, 180, "…", 931, 941, 948, 954, 960], "ζ = 1/2": [86, 86, 90, 90, 91, 91, 97, 97, 107, 107, 122, 122, 169, 169, 177, 177, 187, 187, 198, 198, 214, 214, 230, 230, 253, 253, 255, 255, 259, 259, "…", 872, 872, 891, 891, 945, 945, 946, 946, 954, 954]}, "(0, 0, ζ)": {"ζ = 0": [0, 0, 0, 84, 84, 90, 90, 93, 97, 97, 99, 106, 140, 140, 154, 179, 179, 190, 190, 198, 198, 210, 211, 228, "…", 918, 921, 948, 948, 961, 999], "ζ = 1/4*": [42, 42, 68, 83, 83, 86, 86, 96, 96, 96, 96, 108, 144, 144, 165, 165, 167, 178, 178, 196, 196, 206, 213, "…", 909, 909, 919, 943, 943, 971, 995], "ζ = 1/2": [70, 70, 70, 70, 90, 90, 90, 90, 90, 90, 107, 107, 156, 156, 156, 156, 173, 173, 173, 173, 202, 202, 215, 215, 227, 227, 243, 243, 258, 258, 282, 282, 282, 282, 310, 310, 319, 319, 327, 327, 327, 327, "…", 864, 864, 890, 890, 915, 915, 929, 929, 929, 929, 985, 985]}}, "density_of_states": {"bin_width_cm-1": 50, "percent_of_modes": [0, 5, 2, 5, 5, 5, 8, 7, 6, 11, 7, 7, 4, 4, 4, 6, 6, 3, 4, 1]}, "mean_frequency_cm-1": 493, "mean_frequency_by_element_cm-1": {"Li": 419, "Ba": 107, "Be": 665, "O": 467}, "debye_temperature_of_the_mean_frequency_K": 946, "widest_gap_cm-1": 6, "branch_groups": [{"branches": 12, "range_cm-1": [0, 122], "kinetic_energy_percent": {"Ba": 89}}, {"branches": 144, "range_cm-1": [128, 999], "kinetic_energy_percent": {"O": 49, "Be": 33, "Li": 16}}], "zero_point_energy_meV_per_atom": 91.7, "vibrational_free_energy_meV_per_atom": {"50 K": 92, "100 K": 91, "200 K": 86, "298 K": 75, "600 K": 12, "1000 K": -123}, "vibrational_entropy_J_per_K_mol_atoms": {"50 K": 0.6, "100 K": 2.5, "200 K": 7.6, "298 K": 13.0, "600 K": 26.4, "1000 K": 38.1}, "isochoric_heat_capacity_J_per_K_mol_atoms": {"50 K": 1.5, "100 K": 4.4, "200 K": 11.0, "298 K": 15.8, "600 K": 21.8, "1000 K": 23.7}, "isochoric_specific_heat_at_298_K_J_per_g_K": 0.727, "mean_on_site_force_constant_N_per_m": {"Li": 79, "Ba": 125, "Be": 255, "O": 248}, "rms_displacement_along_one_axis_at_298_K_Å": {"Li": 0.107, "Ba": 0.078, "Be": 0.071, "O": 0.074}, "rms_displacement_along_one_axis_at_0_K_Å": {"Li": 0.081, "Ba": 0.036, "Be": 0.058, "O": 0.054}, "rms_displacement_by_axis_at_298_K_Å": {"Li": {"c": 0.109, "perpendicular to c": 0.106}, "Ba": {"c": 0.081, "perpendicular to c": 0.077}, "Be": {"c": 0.068, "perpendicular to c": 0.072}, "O": {"c": 0.072, "perpendicular to c": 0.075}}}, "ground_state": {"method": "r²SCAN", "program": "dft", "energy_above_hull_meV_per_atom": 0, "magnetic_order": "none"}, "notes_on_the_results": {"notes": ["The zone's boundary is listed only where a wave doubles the cell. The softest mode there has 72% of its kinetic energy on Ba and 17% on O, and moves the atoms mostly perpendicular to c. Ba moves furthest."]}, "run_times": {"this_property": ["r²SCAN single point (52 atoms, 32 k-points): 47 s on 4 vCPUs (Intel Xeon).", "r²SCAN single point, 93 runs: from 12 s (52 atoms, 32 k-points) to 56 s (104 atoms, 16 k-points) on 16 vCPUs, summing to 44 min.", "r²SCAN DFPT permittivity and Born charges with their ground state (52 atoms, 36 k-points, further k-points of its own for the field's response): 23 s on 16 vCPUs (Intel Xeon).", "phonopy, phonon spectrum and thermal properties from given force constants (52 atoms): 10 s on 4 vCPUs (AMD EPYC).", "phonopy, phonon density of states from given force constants (52 atoms): 4 s on 4 vCPUs (AMD EPYC).", "phonopy, phonon dispersion from given force constants (52 atoms): 2 s on 4 vCPUs (AMD EPYC).", "Together these used 12 vCPU-hours."]}}